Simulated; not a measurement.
{"formula": "Bi2TeO6", "space_group": "Cmce", "property": "core-level binding energy in X-ray photoemission", "of": {"line": "Bi 4f7/2"}, "method": {"name": "HSE06 without the valence electrons' spin–orbit coupling, with a core electron taken out of one atom in a supercell of 72 atoms, and the valence electrons relaxed (ΔSCF)", "program": "dft", "known_error": "In our tests without moments, this calculation in HSE06 put 15 measured lines of elements past Ti too low by 0.4 to 2.8 eV, so only differences between one element's crystals should be set against measurements."}, "notes": ["The hole leaves the supercell charged. The DFT code adds 0.39 eV for its periodic images, with the electrons' permittivity of 5.2 to 5.7 that it gives in r²SCAN.", "Counted from the valence band's top, an energy tells as much of that top as of the atom's charge, and a spectrum that is counted from the Fermi level would lie higher.", "The energies are the calculation's own, with no measured line to set their scale. In the supercell, the DFT code's search for a lower state of the electrons was off. Satellites, vibrations and surfaces are left out.", "The remaining notes are on the crystal's structure and ground state.", "A real form can lie above another if it is made at high pressure or temperature. DFT can also misrank two forms, as r²SCAN puts rutile above anatase, and hcp Co above bcc."], "structure": {"cell": {"a": 5.387, "b": 16.665, "c": 5.386}, "sites": [["Bi", "8f", 0, 0.1729, 0.4869], ["Te", "4a", 0, 0, 0], ["O", "8e", 0.25, 0.2483, 0.25], ["O", "8e", 0.25, 0.4721, 0.25], ["O", "8f", 0, 0.1094, 0.0778]], "relaxed_in": "r²SCAN", "starting_structure": "a calculated one from the Materials Project"}, "values": {"binding_energy_from_the_valence_band_top_eV": 155.23, "counted_from": "the valence band's top"}, "ground_state": {"method": "r²SCAN", "program": "dft", "energy_above_hull_meV_per_atom": 8, "magnetic_order": "none"}, "notes_on_the_results": {"notes": ["The same calculation in plain r²SCAN gives 156.99 eV. Part of that difference is the core's own, and alike in all of the element's crystals.", "The remaining notes are on the crystal's structure and ground state.", "The crystal lies 8 meV per atom above another structure of this formula, one from our own calculations in space group P2_1/c.", "Without spin–orbit coupling, a wide gap in r²SCAN of an oxide of Bi is typically within about 10% of the measured edge of absorption."]}, "run_times": {"this_property": ["HSE06 single point (18 atoms, 24 k-points): 36 s on 16 vCPUs (AMD EPYC).", "r²SCAN DFPT permittivity and Born charges with their ground state (18 atoms, 72 k-points, 144-point k-mesh for the field's response in a reduced basis): 94 s on 16 vCPUs (AMD EPYC).", "pydefect, image-charge correction: 2 s on 4 vCPUs (AMD EPYC).", "HSE06 ΔSCF core-level binding energy from a ground state and a spin-polarised core-hole run (72 atoms, 6 k-points): 12 min on 32 vCPUs (AMD EPYC).", "r²SCAN single point (18 atoms, 24 k-points): 11 s on 4 vCPUs (AMD EPYC).", "r²SCAN ΔSCF core-level binding energy from a ground state and a spin-polarised core-hole run (72 atoms, 6 k-points): 69 s on 16 vCPUs (AMD EPYC).", "Together these used 7.2 vCPU-hours."]}}